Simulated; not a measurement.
{"step": "HCHO* → CH2* + O*", "covered_by": "(Cp)*, 3 in the cell, or 1.9 a nm²", "abbreviations": {"Cp": "cyclopentadienyl, C5H5"}, "face": "Ir(111)", "about": "Part of a network of reactions for the thermal atomic layer deposition of Ir on itself. The slab was cut from the crystal at rev-vdW-DF2's lattice (a = 3.859 Å), and is 11.1 Å thick, with its lowest 67% of atoms held. In rev-vdW-DF2's tests of this slab with Cl, CO and an adatom, a finer k-mesh than the energies' moved an energy of adsorption by up to 0.02 eV (1.0%), a wider cell (where the site was the same) by 0.05 eV (2.3%), and more held layers by 0.06 eV (2.9%), where the percentages are of those energies' mean size.", "method": "Plane-wave PAW DFT in our DFT code. rev-vdW-DF2 made the structures and vibrations, from starts that learned potentials proposed, and r²SCAN+rVV10, optB88-vdW and RPBE are single points on those structures. optB88-vdW is close kin to rev-vdW-DF2, so their agreement shows little. RPBE has no dispersion, so it binds large fragments too weakly, to the slab and to each other. A star marks what is adsorbed. Energies are electronic, with no zero-point energy unless they say so. PET-MAD ran with D3 dispersion. The slab is Ir150, with its lowest 100 atoms held, in a cell of 1.61 nm² by 27.5 Å, with a dipole correction. Its k-mesh is 2×2 shifted for structures and 3×3 shifted for energies, which are extrapolated from a Gaussian smearing of 0.2 eV. Each energy had a search for lower electronic states. rev-vdW-DF2's also tested for a magnet, and the other methods have spin only where it found one. In a bond or a structure the slab's atoms are marked (s) and the layer's (l), and z is from the slab's highest atom under the layer alone. Atoms count as bonded within 1.22 times the sum of their covalent radii plus 0.1 Å, and hollows of different stacking aren't told apart. Wavenumbers are with the slab held still, so by the reduced mass the stretch of a bond to one of its atoms is too low, by up to about half where that atom is much the lighter. The layer is held still too, so the stretch of a heavy atom's bond to one of its light atoms can be several times too low. The layer's copies are spectators, and whatever the equation names is added to them. Every structure has that same count, which stay whole on the slab but are arranged anew, and its energy is taken against the layer alone, as its own search arranged it, which needn't be the lowest way. What is added can squeeze the spectators into the rest of a small cell, which can cost more than on a wide face at this coverage. Only a metal atom that is added, bare or in a complex, may bond to spectators, and not if one of its ligands is their like. Any other bond to one counts as another species, and so as another step. Whether such a layer would form, or last at a process's temperature, isn't tested here. Each reactant and product is at its lowest found, in a cell of its own with the whole layer.", "the_layer_alone_in_rev-vdW-DF2": {"copies_by_their_bonds": {"C to 1 Ir (×5)": 3}}, "search": "The learned potential PET-MAD began 18 scans and 40 guesses with the bonds half made, tried tops in 64 further arrangements of the spectators, and refined the lowest. DFT tried 3 of its lowest paths, and a lower one may exist. Moves between sites, of the spectators too, are taken to be faster than the step.", "known_errors": ["Against 15 barriers of small molecules on Ru, Rh, Ir and NiAl, derived from measurements (three are those of functionals that match molecular beams, one of them RPBE), the mean absolute error was 0.41 eV (46% of the mean size) in rev-vdW-DF2, 0.50 (55%) in r²SCAN+rVV10, 0.35 (39%) in optB88-vdW and 0.16 (18%) in RPBE. On average rev-vdW-DF2 put the 7 from the gas 0.56 eV (77%) too low, the 5 splittings on the surface 0.29 eV (31%) too low and the 3 recombinations 0.28 eV (22%) too high. In rev-vdW-DF2, 29 differences between them of over 0.2 eV (0.87 on average) were 58% off, and 86% had the right sign. So rev-vdW-DF2 missed our pass mark (0.2 eV and 25%, with differences under 50% off and 85% right in sign). RPBE met it. Trends between faces are barely tested. No measured case had a halogen, a precursor or a large ligand, or was on Mo or a silicide.", "That check is of clean faces. Among spectators only two values were checked, water's binding among O on Ru and CO's barrier to burning among O on Rh (with 0.44 of a layer, against the measured 0.5), and the mean absolute error was 0.18 eV (20% of the mean size) in rev-vdW-DF2, 0.33 (37%) in r²SCAN+rVV10, 0.18 (21%) in optB88-vdW and 0.27 (30%) in RPBE. These are too few for a pass.", "A lower arrangement may exist. A fragment that is no step's reactant has seldom had such a start.", "Of 161 random states and tops on covered faces, a search twice as long from another seed found one lower by over 0.1 eV for 29 (18%), by 1.12 eV at most, and only a higher one for 25. It found one for 1 of the 2 that had none.", "In 14 random cases with no spin in the narrower cells, VASP's r²SCAN+rVV10 gave the saddles' heights over their two ends within 0.008 eV of this program's on average (1.0% of their mean size), and 0.04 eV at worst."], "outcome": "The top is a saddle that was converged on DFT's forces, with a negative curvature along its mode. DFT relaxations from its two sides gave the structures before and after it. Those could stop at 0.05 eV/Å, so either may be a shelf and no true minimum.", "top_above_the_reactants_eV": {"covered": {"rev-vdW-DF2": 1.04, "r²SCAN+rVV10": 1.09, "optB88-vdW": 1.0, "RPBE": 0.99, "range": "0.10 eV, 10% of their mean size (0.09 eV without RPBE)"}, "clean": {"rev-vdW-DF2": 0.98, "r²SCAN+rVV10": 1.03, "optB88-vdW": 0.95, "RPBE": 0.98}}, "top_above_the_free_molecule_eV": {"covered": {"rev-vdW-DF2": 0.0, "r²SCAN+rVV10": -0.19, "optB88-vdW": -0.02, "RPBE": 0.87, "range": "1.06 eV, 393% of their mean size (0.19 eV without RPBE)", "signs": "differ, but only by RPBE's"}, "clean": {"rev-vdW-DF2": -0.09, "r²SCAN+rVV10": -0.3, "optB88-vdW": -0.08, "RPBE": 0.71}}, "top_above_the_products_eV": {"covered": {"rev-vdW-DF2": 1.16, "r²SCAN+rVV10": 1.28, "optB88-vdW": 1.1, "RPBE": 1.02, "range": "0.26 eV, 23% of their mean size (0.18 eV without RPBE)"}, "clean": {"rev-vdW-DF2": 1.15, "r²SCAN+rVV10": 1.25, "optB88-vdW": 1.1, "RPBE": 1.12}}, "reaction_energy_eV": {"covered": {"rev-vdW-DF2": -0.13, "r²SCAN+rVV10": -0.19, "optB88-vdW": -0.1, "RPBE": -0.03, "range": "0.16 eV, 142% of their mean size (0.09 eV without RPBE)", "signs": "too near zero to tell"}, "clean": {"rev-vdW-DF2": -0.17, "r²SCAN+rVV10": -0.21, "optB88-vdW": -0.15, "RPBE": -0.14}}, "rise_of_the_top_from_the_clean_face_eV": {"rev-vdW-DF2": 0.1, "r²SCAN+rVV10": 0.11, "optB88-vdW": 0.06, "RPBE": 0.15, "range": "0.09 eV, 86% of their mean size (0.05 eV without RPBE)", "signs": "agree"}, "rates": {"about": "By transition-state theory, at kT/h over the highest in free energy of the top and the two sides, with no tunnelling, diffusion or count of equivalent paths. Where two fragments meet, a constant is per site, and is to be multiplied by both coverages. The adsorbate's atoms vibrate harmonically on a rigid slab, with imaginary modes and those under 50 cm⁻¹ raised to that, which understates the entropy of what is loosely bound. They leave out the layer's own vibrations and the entropy of its arrangements.", "°C": [200, 300, 400], "forward": {"rev-vdW-DF2_zero_point_change_to_the_top_eV": -0.08, "rev-vdW-DF2_prefactor_over_the_top_at_300_°C_per_s": "1.0e+13", "log10_rate_constant_per_s": {"rev-vdW-DF2": [2.8, 4.6, 5.9], "r²SCAN+rVV10": [2.2, 4.2, 5.5], "optB88-vdW": [3.2, 4.9, 6.2], "RPBE": [3.3, 5.0, 6.3], "range": [1.1, 0.8, 0.8], "range_without_RPBE": [1.0, 0.7, 0.7]}}, "backward": {"rev-vdW-DF2_zero_point_change_to_the_top_eV": -0.02, "rev-vdW-DF2_prefactor_over_the_top_at_300_°C_per_s": "8.8e+12", "log10_rate_constant_per_s": {"rev-vdW-DF2": [0.7, 2.8, 4.4], "r²SCAN+rVV10": [-0.5, 1.9, 3.5], "optB88-vdW": [1.3, 3.4, 4.8], "RPBE": [2.2, 4.1, 5.4], "range": [2.7, 2.2, 1.9], "range_without_RPBE": [1.8, 1.5, 1.3]}}, "from_the_gas": {"about": "Of an ideal gas that is trapped at every collision, and then either leaves or takes this step, on 15 sites a nm². It assumes a free way to where the path begins, which may be a ready hole in the layer, so the real chance may be orders of magnitude lower.", "collisions_per_site_and_s_at_10_Pa": [15000.0, 13000.0, 12000.0], "log10_chance_per_collision_if_the_way_in_is_free": {"rev-vdW-DF2": [-4.5, -4.4, -4.3], "r²SCAN+rVV10": [-2.5, -2.7, -2.8], "optB88-vdW": [-4.3, -4.2, -4.1], "RPBE": [-13.8, -12.0, -10.8], "range": [11.3, 9.3, 8.0], "range_without_RPBE": [2.0, 1.7, 1.5]}}}, "in_rev-vdW-DF2": {"apart": {"HCHO*": "C to 1 Ir; O to 2 Ir", "CH2*": "C to 2 Ir", "O*": "O to 3 Ir"}, "along_the_path": {"before": {"eV_against_the_top_on_the_structures_mesh": -0.96, "parting_C1–O4_Å": 1.42, "bonded": "C to 1 Ir; O to 2 Ir"}, "top": {"eV_against_the_top_on_the_structures_mesh": 0.0, "parting_C1–O4_Å": 2.17, "bonded": "C to 1 Ir; O to 2 Ir"}, "after": {"eV_against_the_top_on_the_structures_mesh": -1.08, "parting_C1–O4_Å": 3.44, "bonded": "C to 2 Ir; O to 3 Ir"}}, "at_the_top": {"bonds_to_the_slab_Å": {"C1–Ir(s)": [1.92], "O4–Ir(s)": [2.05, 2.06]}, "own_bonds_Å": {"C1–H2": 1.1, "C1–H3": 1.1}, "bader_charge_e": -0.78, "bader_charges_e": {"C1": -0.08, "H2": 0.04, "H3": 0.04, "O4": -0.78}, "work_function_eV": {"the_layer_alone": 4.04, "with_it": 3.97}, "wavenumbers_cm-1": "348i 190 201 297 480 511 656 758 918 1344 2961 3052", "to_the_nearest_spectators_Å": ["O4–H(l) 2.41", "C1–H(l) 3.00", "H2–H(l) 3.12"], "structure_Å": "C1 0.00 0.00 1.84; H2 0.37 0.85 2.42; H3 -0.55 -0.75 2.42; O4 -1.85 1.05 1.36; Ir(s) 0.47 -0.28 0.00; Ir(s) -2.27 -0.28 -0.16; Ir(s) -0.94 2.09 -0.15; H(l) -3.90 0.41 2.44; H(l) 1.82 -2.28 2.54; H(l) 2.48 3.15 2.40"}}, "notes": ["Some of the clean face's values are from a cell of another width."], "doubts": ["The barrier to getting through the layer from the gas has no estimate here, and may be what limits this step.", "Some of these results are doubtful; see the notes after them."], "notes_on_the_results": {"doubts": ["In rev-vdW-DF2 1 of 3 starts of HCHO* on the clean face didn't stay as they were. The lowest of those became HCO* + H*, 0.55 eV below the given state, which may be short-lived.", "In rev-vdW-DF2 1 of 4 starts of CH2* didn't stay as they were. The lowest of those became CH* + H*, 0.52 eV below the given state, which may be short-lived.", "In rev-vdW-DF2 1 of 2 starts of CH2* on the clean face didn't stay as they were. The lowest of those became CH* + H*, 0.62 eV below the given state, which may be short-lived."]}, "run_times": ["a search for a fragment's layers with the learned potential PET-MAD (230 atoms): 4,885 s on 16 vCPUs (AMD EPYC).", "anneals by molecular dynamics, and relaxations with a learned potential, and not DFT (180 atoms): 146 s on one shared H100.", "relaxations with a learned potential, and not DFT (180 atoms): 1 s on one shared H100.", "rev-vdW-DF2 relaxation of a slab in our DFT code, 4 runs (180 atoms): 257 to 403 s each on 16 vCPUs (AMD EPYC, Intel Xeon).", "a run of our DFT code that needed more memory, 3 runs (180 to 184 atoms): 252 to 474 s each on 16 vCPUs (AMD EPYC, Intel Xeon).", "rev-vdW-DF2 single point on a slab in our DFT code, with a search for lower electronic states, 3 runs (180 to 184 atoms): 681 to 957 s each on 32 vCPUs (AMD EPYC, Intel Xeon).", "a search for a fragment's poses with the learned potential PET-MAD (154 atoms): 419 s on 16 vCPUs (AMD EPYC).", "a search for a step's saddles with the learned potential PET-MAD, 2 runs (154 to 184 atoms): 2,572 to 2,904 s each on 16 vCPUs (AMD EPYC, Intel Xeon).", "a search for a fragment's poses among spectators with the learned potential PET-MAD (184 atoms): 558 s on 16 vCPUs (AMD EPYC).", "rev-vdW-DF2 search for a saddle and its ends in our DFT code, with the learned potential PET-MAD choosing the steps (184 atoms): 3,191 s on 16 vCPUs (Intel Xeon).", "r²SCAN+rVV10 single point on a slab in our DFT code, with a search for lower electronic states, 2 runs (180 to 184 atoms): 888 to 1,218 s each on 16 vCPUs (Intel Xeon).", "optB88-vdW single point on a slab in our DFT code, with a search for lower electronic states, 2 runs (180 to 184 atoms): 444 to 616 s each on 16 vCPUs (Intel Xeon).", "RPBE single point on a slab in our DFT code, with a search for lower electronic states, 2 runs (180 to 184 atoms): 146 to 559 s each on 16 vCPUs (AMD EPYC, Intel Xeon).", "rev-vdW-DF2 single point on a slab in our DFT code, with a search for lower electronic states (180 atoms): 213 s on 16 vCPUs (Intel Xeon).", "rev-vdW-DF2 force constants of an adsorbate by finite differences in our DFT code (184 atoms): 1,596 s on 16 vCPUs (Intel Xeon)."]}